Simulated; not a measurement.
{"formula": "Sr4CaFe5O15", "space_group": "P4/m", "property": "plasma frequency and Fermi velocity", "method": {"name": "r²SCAN+U (U = 2.5 eV on Fe)", "program": "The DFT code and BoltzTraP2 26.3.1", "known_error": "In our tests on 28 metals, its plasma frequencies missed the measured ones by 13% in the median and were mostly too high, most of all in the magnets Fe and FeSn, at 1.7 and 2.6 times the measured."}, "notes": ["BoltzTraP2 interpolated the bands from 15368 irreducible k-points. The sums over the Fermi surface are at 300 K, without spin–orbit coupling. The plasma frequency is Drude's, unscreened. All electrons are taken to have one mean free path λ, which isn't calculated. Correlations that make electrons heavier are left out.", "These figures depend on the U, and this method can leave a real Mott insulator metallic.", "These are the figures of the magnetic order that is given, and can change much with that order.", "The remaining notes are on the crystal's structure and ground state.", "r²SCAN+U can choose the wrong magnetic order, or give one to a crystal that really has none."], "caution": "The crystal's structure or ground state is in some doubt; see the notes after the results.", "structure": {"cell": {"a": 8.58, "c": 3.834}, "sites": [["Sr", "4j", 0.1993, 0.3996, 0], ["Ca", "1a", 0, 0, 0], ["Fe", "1d", 0.5, 0.5, 0.5], ["Fe", "4k", 0.0995, 0.702, 0.5], ["O", "1c", 0.5, 0.5, 0], ["O", "2f", 0, 0.5, 0.5], ["O", "4j", 0.0983, 0.7051, 0], ["O", "4k", 0.0976, 0.1962, 0.5], ["O", "4k", 0.2997, 0.6025, 0.5]], "relaxed_in": "r²SCAN+U (U = 2.5 eV on Fe)", "starting_structure": "a calculated one from the Materials Project"}, "values": {"plasma_frequency_eV": 3.29, "rms_fermi_velocity_1e5_m_per_s": 6.73, "resistivity_times_mean_free_path_1e-16_ohm_m2": 31.7, "lowest_plasma_frequency_eV": 3.21, "highest_plasma_frequency_eV": 3.43, "resistivity_times_mean_free_path_along_best_axis_1e-16_ohm_m2": 29.4, "resistivity_times_mean_free_path_along_worst_axis_1e-16_ohm_m2": 33.1, "spin_polarisation_of_current_percent": 100}, "ground_state": {"method": "r²SCAN+U", "program": "dft", "energy_above_hull_meV_per_atom": 10, "magnetic_order": "ferromagnetic"}, "notes_on_the_results": {"notes": ["The plasma frequency is 3.21 eV in the ab plane and 3.43 along c, with a root mean square of 3.29.", "The resistivity times λ is 33.1 × 10⁻¹⁶ Ω m² in the ab plane and 29.4 along c, with a harmonic mean of 31.7.", "The mean plasma frequency is 3.29 eV for the majority spin and 0.01 eV for the minority spin, which add in squares. In these sums the two spins have 0.10 and 0.00 states per eV and atom. With one relaxation time, the current's spin polarisation is 100%, in favour of the majority spin.", "The remaining notes are on the crystal's structure and ground state.", "The Fe ions lie on a symmetry axis and, by a rough count from the net moment, may have their d level partly filled, and no run started from a Jahn–Teller distortion that alternates from ion to ion. So r²SCAN+U could have missed a gap that needs such a distortion, or an order of the orbitals or charges.", "The crystal comes out as a metal with its U, which suits insulators: a U favours moments, and an order of charges or orbitals that would open a gap can be missed."]}, "run_times": {"this_property": ["r²SCAN+U single point with band energies, 76 runs (25 atoms, 288 k-points, spin-polarised): from 43 s (bands at 44 k-points) to 3.8 min (bands at 358 k-points) on 16 vCPUs (AMD EPYC), summing to 1.7 h.", "BoltzTraP2, band interpolation and Boltzmann transport, 5 runs (25 atoms, 13 bands): from 6 s (44 irreducible k-points) to 26 s (1,938 irreducible k-points) on 4 vCPUs (AMD EPYC), summing to 60 s.", "BoltzTraP2, band interpolation and Boltzmann transport, 2 runs (25 atoms, 13 bands): 1.7 min (5,448 irreducible k-points) and 16 min (15,368 irreducible k-points) on 32 vCPUs (Intel Xeon).", "Together these used 36 vCPU-hours."]}}